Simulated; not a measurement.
{"formula": "AcAl3(BO3)4", "space_group": "R32", "property": "spin–orbit splittings at the band edges", "method": {"name": "r²SCAN with spin–orbit coupling", "program": "dft", "known_error": "In our tests on 11 semiconductors with no atom heavier than tellurium, r²SCAN's split-off energies were typically 5% under the measured ones (in Carrier and Wei, arXiv:cond-mat/0403409), while its gaps are usually too narrow, and its spin splittings have had only one test against measurement (Sakano et al., arXiv:1205.3005)."}, "notes": ["The bands, and so the gap, were made self-consistent with spin–orbit coupling, with no atom moved.", "Coordinates of k are in the reciprocal axes of the conventional cell.", "The remaining notes are on the crystal's structure and ground state.", "The gap in r²SCAN is typically 20 to 30% too narrow, by our tests."], "structure": {"cell": {"a": 9.413, "c": 7.45}, "sites": [["Al", "9d", 0.5568, 0, 0], ["Ac", "3a", 0, 0, 0], ["B", "3b", 0, 0, 0.5], ["B", "9e", 0.4385, 0, 0.5], ["O", "9e", 0.5877, 0, 0.5], ["O", "9e", 0.8515, 0, 0.5], ["O", "18f", 0.0351, 0.2251, 0.1988]], "relaxed_in": "r²SCAN", "starting_structure": "a calculated one from the Alexandria database"}, "values": {"r²SCAN_gap_without_the_coupling_eV": 6.13, "r²SCAN_gap_with_the_coupling_eV": 6.1, "valence_top_at": "near k = (0.01, 0.01, 0)", "conduction_bottom_at": "near k = (0, 0, 0.58)", "valence_spin_splitting_meV": 1, "valence_spin_splitting_coefficient_α_eV_Å": 0.06, "conduction_spin_splitting_meV": 1}, "ground_state": {"method": "r²SCAN", "program": "dft", "energy_above_hull_meV_per_atom": 23, "magnetic_order": "none"}, "notes_on_the_results": {"notes": ["Without the coupling, neither edge is a threefold level that lies clear of the other bands, so no split-off energy is given.", "Spins at the valence edge: the band's two branches lie within 1 meV of each other. Near Γ they part by 2αk, with a linear coefficient α of 0.06 eV Å across [0 0 1] and next to nothing along it. The spins point towards the point or away from it, in a radial pattern, one way where k lies along [0 0 1] and the other way where it lies across that. Their component along any one axis makes up at most 48% of their squared length, with each direction of k weighted by its splitting squared. Rashba's pattern makes up 0% of the spins' squared length, with the same weights.", "Spins at the conduction edge: the band's two branches lie within 1 meV of each other. The edge is a valley away from the k-points at which time reversal makes them meet, so it has no linear coefficient."]}, "run_times": {"this_property": ["r²SCAN+SOC single point with band energies (20 atoms, 54 k-points, with a search for the band edges over many further k-points): 2.8 min on 16 vCPUs (Intel Xeon)."]}}